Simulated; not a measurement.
{"formula": "LaMgIn5", "space_group": "P4/mmm", "property": "orbital make-up of the electronic states", "method": {"name": "r²SCAN, with Löwdin's projections of the states", "program": "our DFT code", "known_error": "In our tests on 61 crystals, our DFT code and VASP agreed within 0.05 eV on a centre and 1 point on a share nine times in ten, but another choice of orbitals often changes a share by 10 to 60% of itself, and typically moves a centre by 0.1 eV, or by 0.3 for an early metal's d and 0.7 for a metal's p."}, "notes": ["Our DFT code projects the states on free atoms' orbitals, made orthogonal by Löwdin's method, and our own script averages over energy, so counts and shares are approximate.", "A shell's centre is the mean energy of the middle 80% of its filled states, over all its element's atoms, and its marks are the means around their 10% and 90% points. Its count includes its share of the bonds, so a formally empty shell has one too.", "Energies are from the Fermi level, and states are counted down to −12 eV, or −17 for La 5d, In 5s and In 5p. A shell may have gaps between its marks, so its centre is a mean and needn't be a level. Weight in a distant band can pull a mark far out, and the centre too.", "Densities of states are of both spins, and are converged to about 5%, except beside narrow peaks and in dips. Those at the Fermi level are averaged over about 0.1 eV, so beside a steep edge they take in its tail.", "The rest of the states lies in shells that aren't named, such as most elements' outer s, or in no orbital, as between the atoms. Most metals' empty p shells aren't projected on, so their neighbours' counts and shares take in part of that weight.", "The d shell of La is wide enough to take in part of the neighbours' states, so its weight in the filled states and at the Fermi level can be too high.", "The f shell of La is empty in the free atom, so its count is mixed in from other states, and its weight in the filled states and at the Fermi level depends much on the projection.", "These states are calculated without spin–orbit coupling, which would split In 5p."], "structure": {"cell": {"a": 4.969, "c": 7.638}, "sites": [["La", "1a", 0, 0, 0], ["Mg", "1b", 0, 0, 0.5], ["In", "1c", 0.5, 0.5, 0], ["In", "4i", 0, 0.5, 0.2938]], "relaxed_in": "r²SCAN", "starting_structure": "a calculated one from the Alexandria database"}, "values": {"filled_shells": {"La 5d": {"electrons_per_atom": 2.4, "centre_eV": -2.42, "lower_mark_eV": -5.8, "upper_mark_eV": -0.5}, "La 4f": {"electrons_per_atom": 0.2, "centre_eV": -1.12, "lower_mark_eV": -3.5, "upper_mark_eV": -0.1}, "In 5s": {"electrons_per_atom": 1.3, "centre_eV": -5.26, "lower_mark_eV": -7.7, "upper_mark_eV": -1.8}, "In 5p": {"electrons_per_atom": 2.0, "centre_eV": -2.67, "lower_mark_eV": -6.6, "upper_mark_eV": -0.6}}, "states_at_the_fermi_level_per_eV_per_atom": 0.36, "mean_states_per_eV_per_atom_in_ranges_from_the_fermi_level": {"−1.5 to 0 eV": 0.45, "−0.3 to 0 eV": 0.41, "0 to 0.3 eV": 0.47, "0 to 1.5 eV": 0.55}, "shares_at_the_fermi_level_percent": {"In 5p": 58, "In 5s": 17, "La 5d": 15, "La 4f": 5, "the rest": 5}, "states_at_the_fermi_level_per_eV_per_atom_of_its_element": {"La 5d": 0.37, "La 4f": 0.13, "In 5s": 0.087, "In 5p": 0.29}}, "ground_state": {"method": "r²SCAN", "program": "our DFT code", "energy_above_hull_meV_per_atom": 33, "magnetic_order": "none"}, "notes_on_the_results": {"notes": ["Within 1.5 eV of the Fermi level the density of states, per eV and atom and averaged over about 0.1 eV, is highest (0.72) at the upper end of that range. Within 1.5 eV of the Fermi level it is lowest (0.35) at −0.40 eV."]}, "run_times": {"this_property": ["Our DFT code, r²SCAN single point with density of states (7 atoms, 245 k-points, 1,521-point k-mesh for the density of states): 35 s on 4 vCPUs (AMD EPYC)."]}}